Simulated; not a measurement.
{"material": "amorphous Ti₆₅Hf₂₃Nb₁₂ oxide", "family": "optical oxide films and glasses", "design": {"base": "Ti", "second": "Nb", "second_percent": 12, "third": "Hf", "third_percent": 23, "fourth": null, "fourth_percent": 0}, "nominal_atomic_percent": {"Hf": 7.52, "Nb": 3.92, "O": 67.32, "Ti": 21.24}, "method": "One cell of this glass, which learned potentials quenched from the melt and DFT then relaxed. One cell's values scatter about the glass's. Springs kept the hot anions from pairing. So fast a quench leaves more disorder than a real glass has, and the composition may really crystallise or unmix. VASP then calculated the cells in r²SCAN+rVV10 at one k-point, without spin. A cell counts as relaxed if no force is over 0.15 eV/Å. A learned potential proposes how the ions follow a strain or a field, and directions in which it slides are pinned. That can leave one cell's modulus a fifth too high. The moduli are Voigt's averages, an upper bound. Neighbours are counted within 1.32 times the cation's usual distance to its three nearest anions, and their means are over the cations. The mean bond length averages each kind of bond's median. The formation energy is from the elements' crystals and molecules, whose runs had their own cutoff and k-meshes, with no correction. The electrons' responses are plain r²SCAN's. The spectrum is of independent electrons on a finer mesh, with the empty bands raised by HSE06's shift. Tauc's line is fitted where α is 30,000 to 200,000 per cm, and no gap is given where it ends well below the cells' lowest transitions. The index is at 633 nm, from ε∞ in a finite field, with that spectrum's dispersion.", "check_against_measurements": {"summary": "Against measurements on dense films and bulk glasses of oxides and oxynitrides, this method's mean error, and its root-mean-square error in a change, were: density 1% low and 5% (45 cases); Young's modulus 18% low and 21% (29 cases); index 1% high and 3% (34 cases); dielectric constant κ 3% low and 37% (76 cases); Tauc gap 13% low and 23% (31 cases, and 1 with no value). Over amorphous materials of all sorts, they were 1% high and 2% for 50 bond lengths, and 1% high and 13% for 53 coordination numbers. No formation energy or thermal conductivity was compared.", "properties": {"density": {"bar": "met", "least_change_taken_as_resolved": "12%"}, "Young's modulus": {"bar": "missed, with an error in a change of 21% (23% among films), against a bar of 11% and 64% for predicting no change", "least_change_taken_as_resolved": "26%"}, "refractive index": {"bar": "missed, with an error in a change of 4.1% among films, against a bar of 3.5% and 19% for predicting no change", "least_change_taken_as_resolved": "7%"}, "dielectric constant κ": {"bar": "missed, with an error in a change of 37% (45% among films), against a bar of 15% and 90% for predicting no change", "least_change_taken_as_resolved": "57%"}, "Tauc gap": {"bar": "missed, with an error in a change of 23%, against a bar of 9% and 39% for predicting no change", "least_change_taken_as_resolved": "26%"}, "mean bond length": {"bar": "missed, with an error in a change of 2.7% among films, against a bar of 2% and 22% for predicting no change", "least_change_taken_as_resolved": "4%"}, "mean coordination number": {"bar": "missed, with an error in a change of 13% (15% among films), against a bar of 10% and 69% for predicting no change", "least_change_taken_as_resolved": "17%"}}}, "atoms_in_the_cell": {"Hf": 8, "Nb": 4, "O": 68, "Ti": 21}, "density_g_per_cm3": 5.445, "youngs_modulus_gpa": 129.02, "mean_coordination": 5.909, "mean_bond_length_angstrom": 1.992, "formation_energy_ev_per_atom": -3.333, "static_dielectric_constant": 27.908, "refractive_index": 2.325, "tauc_gap_ev": 4.003, "bulk_modulus_gpa": 112.467, "shear_modulus_gpa": 49.289, "electronic_dielectric_constant": 5.115, "hse06_gap_between_levels_at_gamma_ev": 4.021, "failures": [], "structure_from_the_learned_potential": {"cubic_cell_side_angstrom": 10.591, "positions_angstrom": {"Hf": [[4.368, 6.603, 2.59], [8.306, 9.926, 4.414], [9.427, 2.442, 2.899], [1.009, 9.884, 9.049], [1.285, 4.719, 2.079], [6.05, 0.481, 6.167], [4.065, 8.16, 7.956], [6.942, 4.047, 4.671]], "Nb": [[6.089, 5.743, 10.243], [5.036, 3.346, 7.34], [8.221, 8.328, 9.077], [10.126, 9.966, 1.135]], "O": [[5.18, 6.806, 9.117], [6.008, 6.922, 1.245], [0.369, 7.42, 6.096], [10.317, 4.992, 6.859], [8.405, 6.154, 2.189], [4.421, 9.311, 9.725], [7.168, 9.883, 9.304], [3.441, 0.318, 2.306], [3.695, 1.828, 10.256], [2.0, 0.538, 5.096], [0.713, 0.75, 2.287], [9.702, 1.106, 4.474], [0.217, 6.218, 0.991], [2.335, 5.244, 0.19], [6.439, 2.617, 5.992], [8.692, 0.825, 1.699], [4.889, 4.5, 0.499], [4.429, 8.777, 2.761], [8.109, 0.445, 6.492], [9.383, 4.272, 9.638], [0.319, 0.474, 7.418], [7.39, 4.264, 0.466], [9.069, 3.622, 4.751], [6.103, 7.0, 3.858], [5.355, 1.924, 2.336], [5.575, 4.649, 3.134], [6.794, 9.202, 5.548], [5.561, 1.607, 8.092], [2.387, 10.246, 0.161], [3.557, 2.344, 6.579], [6.518, 4.226, 8.602], [2.642, 0.379, 8.194], [0.211, 5.895, 3.837], [4.939, 4.561, 5.8], [1.479, 3.167, 8.973], [9.048, 2.578, 7.935], [8.531, 7.749, 4.347], [10.177, 9.528, 5.3], [5.166, 7.144, 6.454], [9.911, 9.24, 2.937], [0.002, 0.537, 10.282], [0.553, 8.608, 0.295], [7.232, 1.768, 10.292], [3.052, 6.384, 7.413], [1.948, 5.111, 5.731], [1.569, 8.79, 3.825], [3.924, 4.125, 8.591], [6.846, 0.811, 4.166], [2.945, 5.289, 2.87], [3.162, 7.554, 0.948], [2.122, 8.126, 8.903], [7.973, 6.589, 10.054], [7.487, 5.596, 5.679], [4.586, 10.53, 4.711], [2.974, 8.831, 6.297], [2.096, 3.013, 1.218], [0.758, 3.309, 3.598], [9.9, 8.807, 8.592], [4.973, 9.939, 7.461], [7.638, 7.642, 7.497], [0.608, 2.707, 6.35], [3.57, 7.155, 4.431], [9.93, 3.868, 1.551], [0.707, 5.925, 8.932], [8.518, 9.094, 0.543], [5.6, 10.349, 1.008], [7.099, 9.408, 2.758], [7.58, 3.188, 2.853]], "Ti": [[3.669, 5.891, 5.756], [1.982, 1.459, 6.669], [1.546, 6.9, 10.345], [5.498, 0.155, 3.037], [7.301, 7.538, 2.685], [6.008, 3.479, 1.816], [2.352, 1.172, 1.235], [7.293, 0.069, 0.446], [0.198, 4.349, 4.996], [9.125, 5.37, 0.769], [3.835, 9.296, 0.995], [2.912, 3.594, 10.071], [7.819, 3.201, 9.394], [9.615, 1.393, 6.552], [4.314, 0.444, 8.998], [10.467, 7.699, 4.39], [6.863, 7.296, 5.814], [10.518, 3.838, 8.276], [0.642, 10.431, 4.08], [3.283, 9.077, 4.622], [1.171, 6.261, 7.166]]}}, "structure_relaxed_by_dft": {"cubic_cell_side_angstrom": 10.588, "positions_angstrom": {"Hf": [[4.374, 6.577, 2.567], [8.307, 9.938, 4.41], [9.442, 2.42, 2.904], [0.982, 9.875, 9.046], [1.289, 4.716, 2.086], [6.057, 0.496, 6.159], [4.052, 8.167, 7.943], [6.954, 4.033, 4.665]], "Nb": [[6.094, 5.731, 10.203], [5.044, 3.349, 7.348], [8.209, 8.314, 9.073], [10.131, 9.966, 1.138]], "O": [[5.193, 6.847, 9.117], [6.004, 6.912, 1.237], [0.4, 7.412, 6.054], [10.314, 5.009, 6.856], [8.397, 6.157, 2.197], [4.345, 9.33, 9.714], [7.136, 9.867, 9.302], [3.459, 0.33, 2.321], [3.673, 1.802, 10.255], [2.002, 0.552, 5.129], [0.7, 0.762, 2.297], [9.707, 1.094, 4.48], [0.213, 6.196, 0.987], [2.333, 5.24, 0.19], [6.441, 2.613, 5.995], [8.693, 0.798, 1.733], [4.889, 4.513, 0.504], [4.43, 8.771, 2.744], [8.118, 0.455, 6.472], [9.389, 4.263, 9.66], [0.295, 0.491, 7.429], [7.391, 4.268, 0.475], [9.07, 3.593, 4.764], [6.091, 7.031, 3.847], [5.384, 1.918, 2.309], [5.592, 4.658, 3.13], [6.8, 9.212, 5.552], [5.61, 1.627, 8.11], [2.303, 10.234, 0.225], [3.566, 2.324, 6.642], [6.54, 4.247, 8.612], [2.617, 0.358, 8.215], [0.216, 5.882, 3.825], [4.947, 4.559, 5.81], [1.51, 3.171, 8.942], [9.042, 2.609, 7.94], [8.525, 7.757, 4.342], [10.189, 9.512, 5.3], [5.161, 7.16, 6.441], [9.922, 9.229, 2.946], [10.524, 0.524, 10.258], [0.517, 8.572, 0.277], [7.255, 1.765, 10.311], [3.063, 6.38, 7.407], [1.948, 5.117, 5.736], [1.593, 8.807, 3.803], [3.956, 4.146, 8.616], [6.844, 0.829, 4.169], [2.961, 5.258, 2.877], [3.135, 7.554, 0.956], [2.095, 8.106, 8.882], [7.974, 6.576, 10.049], [7.483, 5.602, 5.651], [4.6, 10.509, 4.709], [2.967, 8.809, 6.276], [2.084, 3.009, 1.209], [0.768, 3.302, 3.611], [9.887, 8.783, 8.569], [4.952, 9.959, 7.452], [7.62, 7.636, 7.495], [0.607, 2.719, 6.36], [3.576, 7.14, 4.403], [9.929, 3.861, 1.571], [0.714, 5.882, 8.924], [8.512, 9.085, 0.546], [5.587, 10.325, 0.99], [7.086, 9.419, 2.76], [7.591, 3.181, 2.852]], "Ti": [[3.669, 5.887, 5.737], [1.965, 1.461, 6.704], [1.541, 6.896, 10.344], [5.501, 0.157, 3.025], [7.283, 7.545, 2.66], [6.032, 3.488, 1.812], [2.352, 1.182, 1.261], [7.284, 0.053, 0.439], [0.2, 4.351, 5.0], [9.122, 5.355, 0.784], [3.806, 9.301, 1.001], [2.926, 3.596, 10.071], [7.838, 3.195, 9.393], [9.602, 1.433, 6.555], [4.327, 0.45, 8.968], [10.452, 7.708, 4.358], [6.862, 7.303, 5.798], [10.539, 3.88, 8.282], [0.657, 10.438, 4.1], [3.304, 9.057, 4.6], [1.19, 6.289, 7.171]]}}, "run_times": ["melt and quench on the learned potential PET-MAD-S 1.6 (with VASP's single points, to correct its pressure), 6 runs (98 to 101 atoms): 3,527 to 4,049 s each on 4 vCPUs (Intel Xeon).", "r²SCAN+rVV10 relaxation in VASP, 6 runs (98 to 101 atoms): 466 to 4,098 s each on 16 vCPUs (AMD EPYC, Intel Xeon).", "r²SCAN response to a field in VASP, 4 runs (98 to 101 atoms): 1,059 to 1,746 s each on 16 vCPUs (AMD EPYC, Intel Xeon).", "r²SCAN+rVV10 force constants in VASP, 4 runs (98 to 101 atoms): 659 to 1,188 s each on 16 vCPUs (AMD EPYC, Intel Xeon).", "r²SCAN+rVV10 elastic constants in VASP, 6 runs (98 to 101 atoms): 1,064 to 2,760 s each on 16 vCPUs (AMD EPYC, Intel Xeon).", "HSE06 levels in VASP, 4 runs (98 to 101 atoms): 210 to 270 s each on 16 vCPUs (AMD EPYC, Intel Xeon).", "r²SCAN optical spectrum in VASP, 4 runs (98 to 101 atoms): 622 to 1,339 s each on 16 vCPUs (AMD EPYC, Intel Xeon)."]}